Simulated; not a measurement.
{"property": "adsorption energy", "adsorbate": "N", "adsorbate_name": "nitrogen atom", "adsorbate_formula": "N", "surface": "bare β-Ga₂O₃(010)", "series": ["Adsorption of single atoms on bare β-Ga₂O₃(010), changing the element", "Adsorption of NHx on bare β-Ga₂O₃(010), changing the number of H", "Adsorption of N on bare oxides, changing the oxide", "Adsorption of N on β-Ga₂O₃(010), changing how the surface is ended"], "definition": "The energy of the slab with one adsorbate, less those of the relaxed clean slab and the free adsorbate, so that a negative one means binding. It has no zero-point, thermal or spin–orbit term.", "method": "Plane-wave PAW DFT, with a dipole correction and Gaussian smearing of 0.01 eV, extrapolated to none. r²SCAN+rVV10 relaxed the slabs at a cutoff of 570 eV with the Γ point. rev-vdW-DF2, RPBE-D3, HSE06-D3 and ωB97M-V are self-consistent single points on those structures, at 510 eV (570 for ωB97M-V). D3 is the dftd3 library's, with zero damping for RPBE and Becke–Johnson damping for HSE06. The free adsorbate is in a box, at Γ. The DFT code's cutoffs are the middle of a smooth edge, and its single points have its search for lower electronic states. Its runs with the adsorbate are spin-polarised, with the total moment held.", "slab": "The slab was cut from the bulk crystal, with 6 planes, of which the lowest 2 are held. Its back is bare and relaxed. Its cell has 48 Ga and 72 O, and one adsorbate on one side, which is 0.73 per nm².", "search": "The learned potential PET-MAD with D3 proposed poses from 64 starts and 8 further moves. DFT took a few steps in 20 trials, starting with 1 or 3 unpaired electrons, and went on to relax 4. The search didn't look for reactions with the surface or for sites beneath it, which may lie lower. Starts were put in contact, so a barrier may lie between the gas and a structure here.", "known_errors": "Against 25 measured energies of small molecules on bare MgO, TiO₂ and ZnO, r²SCAN+rVV10 passed our check. It missed them by 0.12 eV on average (20% of their mean), always binding too strongly, and changes between like cases by 0.08 eV (23%). The other methods' errors in the energies were 9% in rev-vdW-DF2, 17% in RPBE-D3, 24% in HSE06-D3 and 19% in ωB97M-V. None of those adsorbates was a radical or a reactive fragment, so this case counts as unchecked. In 76 adsorptions of molecules on silicon and, less often, its oxide and nitride, mostly weak ones, the mean differences from our values corrected to CCSD(T) were 8% (0.05 eV) for r²SCAN+rVV10, 10% for rev-vdW-DF2, 12% for ωB97M-V, 15% for RPBE-D3 and 17% for HSE06-D3. In 70 random cases, two searches that were at least as thorough as this one differed by over 0.05 eV in five (by up to 1.2 eV, or about 50%), and in a sixth only one of them found a minimum with the molecule whole. So a lower structure is missed in a few per cent or more. In 25 cases, 1.3 to 2 times the area moved the energy by 0.02 eV on average (1%), and 0.19 at most. In 27 cases on nine crystalline faces, a slab half as thick again moved it by 0.01 eV on average (1%) and 0.08 at most, but on rutile TiO₂(110) the thickness moved it by up to 0.3 eV (12%).", "notes": ["The energies here count from a higher, metastable form."], "adsorption_energy_eV": {"r²SCAN+rVV10": -2.31, "rev-vdW-DF2": -2.69, "RPBE-D3": -2.49, "HSE06-D3": -2.37, "ωB97M-V": -2.16}, "the_same_from_half_of_N2_eV": {"r²SCAN+rVV10": 2.49, "rev-vdW-DF2": 2.46, "RPBE-D3": 2.57, "HSE06-D3": 2.54, "ωB97M-V": 2.85}, "in_r²SCAN+rVV10": {"geometry": {"about": "A bond here is a distance within 0.4 Å of the sum of two covalent radii, or 0.3 Å with H.", "binding": "It is bonded to 2 Ga and 1 O of the surface. Within the slab 2 Ga–O bonds opened and 1 Ga–O bond formed.", "bonds_to_the_surface": {"adsorbate N to surface O (which had bonds to 3 Ga)": {"ang": [1.33], "bond_index_ICOBI": [1.35]}, "adsorbate N to surface Ga (which had bonds to 3 O)": {"ang": [1.97], "bond_index_ICOBI": [0.71]}, "adsorbate N to surface Ga (which had bonds to 6 O)": {"ang": [2.1], "bond_index_ICOBI": [0.48]}}, "height_of_its_lowest_N_over_the_outermost_O_ang": -0.09, "largest_move_in_the_slab_but_for_H_ang": {"O": 0.99}, "shortest_distance_to_its_periodic_images_ang": 11.59}, "parts_of_the_energy_eV": {"straining_the_slab": 3.32, "joining_the_two_in_those_shapes": -5.63}, "rVV10's_term_within_the_whole_eV": -0.08, "bader_charges_e": {"net_on_the_adsorbate's_atoms": -0.47, "at_its_closest_bonds_before_and_after": {"surface O (which had bonds to 3 Ga)": [-1.25, -0.68], "surface Ga (which had bonds to 3 O)": [1.85, 1.82], "surface Ga (which had bonds to 6 O)": [2.02, 1.98]}}, "shift_of_the_vacuum_level_on_adsorption_eV": 0.08, "moments_muB": {"free_adsorbate": 3.0, "clean_slab": 0.0, "slab_with_the_adsorbate": 1.0, "of_which_on_the_adsorbate_by_hirshfeld": 0.61, "largest_on_an_atom_of_the_slab": {"O": 0.28}}, "vibrations": {"about": "Harmonic and unscaled. The slab is fixed but for atoms bonded to the adsorbate (unless 6.5 or more times as heavy as their partner), so some modes are partly the slab's. The zero-point change is with all of it fixed. The adsorbed list has only modes with over 12% of their kinetic energy on the adsorbate. Modes against the surface are rough, and those under 100 cm⁻¹ aren't listed.", "adsorbed_per_cm": [1149], "change_of_zero_point_energy_on_adsorption_eV": 0.11}, "other_relaxed_structures": [{"binding": "It is bonded to 2 Ga and 1 O of the surface. Within the slab 2 Ga–O bonds opened and 1 Ga–O bond formed.", "closest_bonds": ["adsorbate N to surface O (which had bonds to 3 Ga), 1.35 Å", "adsorbate N to surface Ga (which had bonds to 3 O), 1.97 Å"], "energy_from_the_same_zero_eV": -2.24}, {"binding": "It is bonded to 1 Ga and 1 O of the surface. Within the slab 1 Ga–O bond opened.", "closest_bonds": ["adsorbate N to surface Ga (which had bonds to 4 O), 1.90 Å", "adsorbate N to surface O (which had bonds to 2 Ga), 1.35 Å"], "energy_from_the_same_zero_eV": -1.73}, {"binding": "It has become NO (with O from the slab, bonded to the surface's Ga). Within the slab 2 Ga–O bonds opened.", "energy_from_the_same_zero_eV": -1.97}], "structure": {"about": "In Å, from the slab's nearest atom, with z along the outward normal.", "cell_ang": [[11.595, 0.0, 0.0], [-2.913, 11.854, 0.0], [0.0, 0.0, 25.0]], "adsorbate": ["N -0.13 -1.07 -0.79"], "nearest_atoms_of_the_slab": ["O 0.00 0.00 0.00", "Ga 1.49 -2.18 -0.89", "Ga -1.70 -1.00 -2.19", "Ga -0.19 1.53 -1.05", "O 1.01 -2.83 -2.56", "O -2.89 -0.88 -0.76", "O -1.64 -2.96 -2.35", "O -1.56 1.05 -2.32", "O 2.88 -1.10 -0.77", "O 1.08 1.22 -2.42", "O -0.37 -0.71 -3.90", "Ga 1.19 -1.72 -3.99", "Ga -1.80 -4.32 -1.13", "O 2.24 -4.08 -0.71"]}}, "orbital_levels_from_the_vacuum_eV": {"about": "A thin slab's edges differ from a thick crystal's, and may be those of either face. An empty level within 1.2 eV of the vacuum is left out.", "r²SCAN+rVV10": {"clean_slab_over_the_whole_zone": {"highest_filled": -6.41, "lowest_empty": -4.49}, "free_adsorbate": {"highest_filled": -8.85, "lowest_empty": -3.11}, "with_the_adsorbate_on_the_mesh": {"highest_filled": -6.33, "lowest_empty": -4.54, "shares_of_those_on_the_adsorbate": [0.42, 0.01]}}, "HSE06": {"clean_slab_over_the_whole_zone": {"highest_filled": -7.19, "lowest_empty": -4.08}, "free_adsorbate": {"highest_filled": -9.79, "lowest_empty": -2.74}, "with_the_adsorbate_on_the_mesh": {"highest_filled": -7.06, "lowest_empty": -4.14, "shares_of_those_on_the_adsorbate": [0.42, 0.01]}}}, "runs_below": "They are those on the slab with its adsorbate, and any that ran out of memory. The references' had like inputs, and are left out with their warnings. The first steps were stopped after six on purpose, which the DFT code can call a failure.", "run_times": ["search for poses with the learned potential PET-MAD-S 1.6.0 and D3 (121 atoms): 648 s on 16 vCPUs (AMD EPYC).", "r²SCAN+rVV10 first steps from several poses in the DFT code, 5 runs (121 atoms): 576 to 923 s each on 8 vCPUs (AMD EPYC, Intel Xeon).", "r²SCAN+rVV10 relaxation, 2 runs (121 atoms): 104 to 247 s each on 8 vCPUs (AMD EPYC).", "r²SCAN+rVV10 forces at displaced structures, for vibrations, in the DFT code (121 atoms): 1,746 s on 8 vCPUs (AMD EPYC).", "r²SCAN+rVV10 single point, 4 runs (121 atoms): 167 to 368 s each on 8 vCPUs (AMD EPYC).", "rev-vdW-DF2 and RPBE single points (121 atoms): 272 s on 8 vCPUs (AMD EPYC).", "HSE06 single point (121 atoms): 20 s on one H200.", "ωB97M-V single point (121 atoms): 54 s on one H200."]}